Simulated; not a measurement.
{"formula": "Bi6CoO8(SO4)2", "space_group": "C2", "property": "infrared spectrum", "method": {"name": "r²SCAN+U (U = 2.3 eV on Co), from the harmonic vibrations at Γ and the Born charges, with those charges from Berry phases, and with the electronic permittivity in HSE06", "program": "dft", "known_error": "In our tests of r²SCAN on 200 measured infrared and Raman lines of 41 crystals, half of the frequencies were within 1.6% and nine in ten within 7%, soft ones worst, but no intensity was compared with a measurement; none of those tests was on a magnet."}, "notes": ["In our tests HSE06's electronic permittivity was 5% below the measured one in MnO, and 7 to 25% below PBEsol+U's in four oxides.", "By symmetry, the optical modes are 35A + 37B, seen in both Raman and infrared spectra.", "Only a few kinds of bond are examined in naming a mode's motion, so it may also stretch others.", "The lines are at their harmonic, transverse frequencies. Stability away from Γ wasn't calculated. Intensities are areas, averaged over directions and for a mole of the formula as it's written. A relative one has the largest as 100. Brackets give the direction of the field that is absorbed. Only the main shares of the kinetic energy are given.", "r²SCAN can greatly overstate the polar distortion of a salt of Pb or Bi, and the frequencies and the static permittivity may then be well off.", "The values leave out spin–orbit coupling.", "The remaining notes are on the crystal's structure and ground state.", "In our tests on oxides, the gap in r²SCAN with a U missed measured ones by 0.5 eV on average, and was about as often too wide as too narrow.", "With spin–orbit coupling a gap in r²SCAN+U is usually too narrow, so it needn't be nearer the real one than the gap without.", "r²SCAN+U can choose the wrong magnetic order, or give one to a crystal that really has none."], "caution": "The crystal's structure or ground state is in some doubt; see the notes after the results.", "structure": {"cell": {"a": 15.321, "b": 5.597, "c": 11.209, "beta": 131.02}, "sites": [["Bi", "4c", 0.0212, -0.005, 0.6934], ["Bi", "4c", 0.1541, 0.5, 0.6459], ["Bi", "4c", 0.1601, 0.5781, 0.994], ["Co", "2a", 0, 0.0243, 0], ["S", "4c", 0.1496, 0.4605, 0.2886], ["O", "2b", 0, 0.2697, 0.5], ["O", "2b", 0, 0.7502, 0.5], ["O", "4c", 0.0695, 0.4873, 0.3197], ["O", "4c", 0.0911, 0.9277, 0.9465], ["O", "4c", 0.1187, 0.237, 0.1945], ["O", "4c", 0.1325, 0.6675, 0.1912], ["O", "4c", 0.163, 0.7271, 0.813], ["O", "4c", 0.1727, 0.2308, 0.8156], ["O", "4c", 0.2294, 0.9442, 0.5659]], "relaxed_in": "r²SCAN+U (U = 2.3 eV on Co)", "starting_structure": "a calculated one from the Materials Project"}, "values": {"infrared_active_lines": 72, "strongest_line_cm-1": 1061, "its_intensity_km_per_mol": 2812, "total_intensity_km_per_mol": 21426, "highest_polar_longitudinal_frequency_cm-1": 1199, "lines": [{"frequency_cm-1": 52, "symmetry": "B (⊥ b)", "relative_intensity": 0, "raman_active": true, "kinetic_energy": "O 65%, Bi 28%"}, {"frequency_cm-1": 56, "symmetry": "B (⊥ b)", "relative_intensity": 3, "raman_active": true, "kinetic_energy": "Bi 74%, O 19%"}, {"frequency_cm-1": 58, "symmetry": "A (∥ b)", "relative_intensity": 0, "raman_active": true, "kinetic_energy": "Bi 62%, O 18%, Co 15%"}, {"frequency_cm-1": 60, "symmetry": "B (⊥ b)", "relative_intensity": 0, "raman_active": true, "kinetic_energy": "Bi 85%"}, {"frequency_cm-1": 67, "symmetry": "A (∥ b)", "relative_intensity": 3, "raman_active": true, "kinetic_energy": "O 62%, Bi 29%"}, {"frequency_cm-1": 69, "symmetry": "A (∥ b)", "relative_intensity": 4, "raman_active": true, "kinetic_energy": "Bi 72%, O 24%"}, {"frequency_cm-1": 73, "symmetry": "A (∥ b)", "relative_intensity": 2, "raman_active": true, "kinetic_energy": "Bi 79%, O 17%"}, {"frequency_cm-1": 76, "symmetry": "B (⊥ b)", "relative_intensity": 8, "raman_active": true, "kinetic_energy": "O 54%, Bi 29%"}, {"frequency_cm-1": 84, "symmetry": "B (⊥ b)", "relative_intensity": 1, "raman_active": true, "kinetic_energy": "Bi 85%"}, {"frequency_cm-1": 85, "symmetry": "A (∥ b)", "relative_intensity": 6, "raman_active": true, "kinetic_energy": "O 62%, Bi 20%, S 15%"}, {"frequency_cm-1": 87, "symmetry": "B (⊥ b)", "relative_intensity": 4, "raman_active": true, "kinetic_energy": "O 45%, Bi 28%, S 19%", "motion": "shifts SO₄ groups"}, {"frequency_cm-1": 88, "symmetry": "A (∥ b)", "relative_intensity": 0, "raman_active": true, "kinetic_energy": "Bi 77%, O 15%"}, {"frequency_cm-1": 93, "symmetry": "B (⊥ b)", "relative_intensity": 2, "raman_active": true, "kinetic_energy": "O 67%, Bi 29%", "motion": "turns SO₄ groups"}, {"frequency_cm-1": 95, "symmetry": "A (∥ b)", "relative_intensity": 0, "raman_active": true, "kinetic_energy": "O 47%, Bi 42%"}, {"frequency_cm-1": 95, "symmetry": "B (⊥ b)", "relative_intensity": 18, "raman_active": true, "kinetic_energy": "O 47%, Bi 22%, S 15%"}, {"frequency_cm-1": 99, "symmetry": "A (∥ b)", "relative_intensity": 0, "raman_active": true, "kinetic_energy": "Bi 61%, O 34%"}, {"frequency_cm-1": 106, "symmetry": "B (⊥ b)", "relative_intensity": 2, "raman_active": true, "kinetic_energy": "Bi 77%, O 19%"}, {"frequency_cm-1": 108, "symmetry": "A (∥ b)", "relative_intensity": 0, "raman_active": true, "kinetic_energy": "O 66%, Bi 16%"}, {"frequency_cm-1": 113, "symmetry": "B (⊥ b)", "relative_intensity": 0, "raman_active": true, "kinetic_energy": "Bi 48%, O 47%"}, {"frequency_cm-1": 128, "symmetry": "A (∥ b)", "relative_intensity": 2, "raman_active": true, "kinetic_energy": "Bi 66%, O 31%"}, {"frequency_cm-1": 129, "symmetry": "A (∥ b)", "relative_intensity": 0, "raman_active": true, "kinetic_energy": "O 46%, Bi 30%, Co 23%"}, {"frequency_cm-1": 135, "symmetry": "B (⊥ b)", "relative_intensity": 0, "raman_active": true, "kinetic_energy": "Bi 89%"}, {"frequency_cm-1": 139, "symmetry": "B (⊥ b)", "relative_intensity": 27, "raman_active": true, "kinetic_energy": "O 75%"}, {"frequency_cm-1": 150, "symmetry": "B (⊥ b)", "relative_intensity": 1, "raman_active": true, "kinetic_energy": "Bi 75%, O 25%"}, {"frequency_cm-1": 151, "symmetry": "A (∥ b)", "relative_intensity": 0, "raman_active": true, "kinetic_energy": "Bi 65%, O 30%"}, {"frequency_cm-1": 155, "symmetry": "A (∥ b)", "relative_intensity": 0, "raman_active": true, "kinetic_energy": "Bi 82%, O 16%"}, {"frequency_cm-1": 172, "symmetry": "A (∥ b)", "relative_intensity": 0, "raman_active": true, "kinetic_energy": "Bi 65%, O 29%"}, {"frequency_cm-1": 193, "symmetry": "B (⊥ b)", "relative_intensity": 2, "raman_active": true, "kinetic_energy": "O 57%, Co 34%"}, {"frequency_cm-1": 193, "symmetry": "A (∥ b)", "relative_intensity": 5, "raman_active": true, "kinetic_energy": "O 49%, Co 33%"}, {"frequency_cm-1": 217, "symmetry": "A (∥ b)", "relative_intensity": 0, "raman_active": true, "kinetic_energy": "O 84%"}, {"frequency_cm-1": 218, "symmetry": "B (⊥ b)", "relative_intensity": 22, "raman_active": true, "kinetic_energy": "Co 48%, O 43%"}, {"frequency_cm-1": 228, "symmetry": "B (⊥ b)", "relative_intensity": 7, "raman_active": true, "kinetic_energy": "O 70%, Bi 18%"}, {"frequency_cm-1": 248, "symmetry": "B (⊥ b)", "relative_intensity": 5, "raman_active": true, "kinetic_energy": "O 92%"}, {"frequency_cm-1": 256, "symmetry": "B (⊥ b)", "relative_intensity": 24, "raman_active": true, "kinetic_energy": "O 85%"}, {"frequency_cm-1": 265, "symmetry": "A (∥ b)", "relative_intensity": 10, "raman_active": true, "kinetic_energy": "O 88%"}, {"frequency_cm-1": 286, "symmetry": "A (∥ b)", "relative_intensity": 3, "raman_active": true, "kinetic_energy": "O 97%"}, {"frequency_cm-1": 298, "symmetry": "B (⊥ b)", "relative_intensity": 6, "raman_active": true, "kinetic_energy": "O 79%, Co 16%"}, {"frequency_cm-1": 302, "symmetry": "A (∥ b)", "relative_intensity": 66, "raman_active": true, "kinetic_energy": "O 88%"}, {"frequency_cm-1": 324, "symmetry": "B (⊥ b)", "relative_intensity": 30, "raman_active": true, "kinetic_energy": "O 92%"}, {"frequency_cm-1": 341, "symmetry": "B (⊥ b)", "relative_intensity": 39, "raman_active": true, "kinetic_energy": "O 93%"}, {"frequency_cm-1": 397, "symmetry": "A (∥ b)", "relative_intensity": 26, "raman_active": true, "kinetic_energy": "O 98%"}, {"frequency_cm-1": 404, "symmetry": "A (∥ b)", "relative_intensity": 9, "raman_active": true, "kinetic_energy": "O 98%"}, {"frequency_cm-1": 415, "symmetry": "B (⊥ b)", "relative_intensity": 4, "raman_active": true, "kinetic_energy": "O 99%", "motion": "bends SO₄ groups"}, {"frequency_cm-1": 418, "symmetry": "B (⊥ b)", "relative_intensity": 23, "raman_active": true, "kinetic_energy": "O 93%"}, {"frequency_cm-1": 421, "symmetry": "A (∥ b)", "relative_intensity": 9, "raman_active": true, "kinetic_energy": "O 99%", "motion": "bends SO₄ groups"}, {"frequency_cm-1": 436, "symmetry": "B (⊥ b)", "relative_intensity": 12, "raman_active": true, "kinetic_energy": "O 97%"}, {"frequency_cm-1": 442, "symmetry": "B (⊥ b)", "relative_intensity": 0, "raman_active": true, "kinetic_energy": "O 99%", "motion": "bends SO₄ groups"}, {"frequency_cm-1": 443, "symmetry": "A (∥ b)", "relative_intensity": 0, "raman_active": true, "kinetic_energy": "O 100%", "motion": "bends SO₄ groups"}, {"frequency_cm-1": 451, "symmetry": "B (⊥ b)", "relative_intensity": 4, "raman_active": true, "kinetic_energy": "O 98%"}, {"frequency_cm-1": 458, "symmetry": "A (∥ b)", "relative_intensity": 2, "raman_active": true, "kinetic_energy": "O 99%"}, {"frequency_cm-1": 468, "symmetry": "A (∥ b)", "relative_intensity": 0, "raman_active": true, "kinetic_energy": "O 99%"}, {"frequency_cm-1": 513, "symmetry": "B (⊥ b)", "relative_intensity": 58, "raman_active": true, "kinetic_energy": "O 93%"}, {"frequency_cm-1": 527, "symmetry": "A (∥ b)", "relative_intensity": 3, "raman_active": true, "kinetic_energy": "O 94%"}, {"frequency_cm-1": 532, "symmetry": "B (⊥ b)", "relative_intensity": 14, "raman_active": true, "kinetic_energy": "O 97%"}, {"frequency_cm-1": 546, "symmetry": "A (∥ b)", "relative_intensity": 4, "raman_active": true, "kinetic_energy": "O 96%"}, {"frequency_cm-1": 572, "symmetry": "B (⊥ b)", "relative_intensity": 11, "raman_active": true, "kinetic_energy": "O 94%"}, {"frequency_cm-1": 582, "symmetry": "B (⊥ b)", "relative_intensity": 3, "raman_active": true, "kinetic_energy": "O 78%, S 21%", "motion": "bends SO₄ groups"}, {"frequency_cm-1": 584, "symmetry": "A (∥ b)", "relative_intensity": 2, "raman_active": true, "kinetic_energy": "O 76%, S 24%", "motion": "bends SO₄ groups"}, {"frequency_cm-1": 591, "symmetry": "B (⊥ b)", "relative_intensity": 2, "raman_active": true, "kinetic_energy": "O 78%, S 21%", "motion": "bends SO₄ groups"}, {"frequency_cm-1": 596, "symmetry": "A (∥ b)", "relative_intensity": 0, "raman_active": true, "kinetic_energy": "O 83%, S 16%", "motion": "bends SO₄ groups"}, {"frequency_cm-1": 616, "symmetry": "B (⊥ b)", "relative_intensity": 0, "raman_active": true, "kinetic_energy": "O 82%"}, {"frequency_cm-1": 617, "symmetry": "A (∥ b)", "relative_intensity": 3, "raman_active": true, "kinetic_energy": "O 76%, S 24%", "motion": "bends SO₄ groups"}, {"frequency_cm-1": 626, "symmetry": "B (⊥ b)", "relative_intensity": 2, "raman_active": true, "kinetic_energy": "O 85%"}, {"frequency_cm-1": 630, "symmetry": "A (∥ b)", "relative_intensity": 7, "raman_active": true, "kinetic_energy": "O 95%"}, {"frequency_cm-1": 973, "symmetry": "B (⊥ b)", "relative_intensity": 4, "raman_active": true, "kinetic_energy": "O 98%", "motion": "stretches S–O symmetrically"}, {"frequency_cm-1": 977, "symmetry": "A (∥ b)", "relative_intensity": 0, "raman_active": true, "kinetic_energy": "O 99%", "motion": "stretches S–O symmetrically"}, {"frequency_cm-1": 1018, "symmetry": "B (⊥ b)", "relative_intensity": 1, "raman_active": true, "kinetic_energy": "O 58%, S 42%", "motion": "stretches S–O antisymmetrically"}, {"frequency_cm-1": 1036, "symmetry": "A (∥ b)", "relative_intensity": 69, "raman_active": true, "kinetic_energy": "O 58%, S 42%", "motion": "stretches S–O antisymmetrically"}, {"frequency_cm-1": 1061, "symmetry": "B (⊥ b)", "relative_intensity": 100, "raman_active": true, "kinetic_energy": "O 56%, S 44%", "motion": "stretches S–O antisymmetrically"}, {"frequency_cm-1": 1067, "symmetry": "A (∥ b)", "relative_intensity": 3, "raman_active": true, "kinetic_energy": "O 56%, S 44%", "motion": "stretches S–O antisymmetrically"}, {"frequency_cm-1": 1162, "symmetry": "B (⊥ b)", "relative_intensity": 77, "raman_active": true, "kinetic_energy": "O 56%, S 43%", "motion": "stretches S–O antisymmetrically"}, {"frequency_cm-1": 1172, "symmetry": "A (∥ b)", "relative_intensity": 0, "raman_active": true, "kinetic_energy": "O 55%, S 45%", "motion": "stretches S–O antisymmetrically"}]}, "ground_state": {"method": "r²SCAN+U", "program": "dft", "energy_above_hull_meV_per_atom": 0, "magnetic_order": "ferromagnetic", "kind_of_order_is_decided_in_this_method": false}, "notes_on_the_results": {"notes": ["The Born charges, as means over directions and each element's atoms, are 4.06 for Bi, 2.57 for Co, 4.15 for S and −2.20 for O. A line's dipole needn't follow from the mean Born charges, since their principal values run from 3.00 to 5.32 for Bi, from 2.11 to 3.32 for Co, from 3.47 to 4.98 for S and from −3.43 to −1.12 for O.", "The remaining notes are on the crystal's structure and ground state.", "The magnetic order is undecided, since the lowest states are too close to rank with confidence."]}, "run_times": {"this_property": ["r²SCAN+U finite-difference Γ-point phonons with their ground state (25 atoms, 45 k-points, spin-polarised): 84 min on 16 vCPUs (AMD EPYC).", "r²SCAN+U single point with Berry-phase polarisation, 76 runs (25 atoms, 6×6×6 k-mesh, spin-polarised): 5.7 to 14 min each on 16 vCPUs (AMD EPYC), summing to 11 h.", "HSE06 single point (25 atoms, 24 k-points, spin-polarised): 13 min on 16 vCPUs (AMD EPYC).", "HSE06 DFPT permittivity and Born charges with their ground state (25 atoms, 24 k-points, spin-polarised): 49 min on 32 vCPUs (AMD EPYC).", "Together these used 222 vCPU-hours."]}}